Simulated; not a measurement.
{"formula": "(NH4)2Co(SO4)2·6H2O", "space_group": "P2_1/c", "property": "refractive index and optical absorption", "method": {"name": "r²SCAN+U+rVV10 by independent particles, moved to HSE06's gap, without excitons, local fields, phonons or spin–orbit coupling", "program": "dft", "known_error": "We have no test on magnets, and in our tests on 54 other crystals with direct gaps over 1.2 eV, it missed the refractive index measured below the gap by 3% on average."}, "notes": ["In a magnet one shift for all transitions is crude, and those within an ion's own shell, which colour many such crystals, are missing.", "The onsets share the error of HSE06's gap. In our tests on 44 magnetic insulators of 3d metals, HSE06 missed the measured gap, mostly an edge of absorption, by 0.7 eV on average, and was usually too wide.", "Coordinates of k are in the reciprocal axes of the conventional cell.", "The remaining notes are on the crystal's structure and ground state.", "In our tests on oxides, the gap in r²SCAN with a U missed measured ones by 0.5 eV on average, and was about as often too wide as too narrow.", "r²SCAN+U+rVV10 can choose the wrong magnetic order, or give one to a crystal that really has none."], "caution": "The crystal's structure or ground state is in some doubt; see the notes after the results.", "values": {"refractive_index_at_long_wavelengths": 1.53, "electronic_permittivity": 2.33, "refractive_index_at_589_nm": 1.53, "refractive_index_at_589_nm_by_polarisation": {"nearly perpendicular to the bc plane": 1.53, "along b": 1.54, "at 7° from c": 1.54}, "birefringence_at_long_wavelengths": 0.017, "birefringence_at_589_nm": 0.017, "abbe_number": 79, "onset_of_direct_absorption_at_1_per_μm_eV": 6.37, "onset_above_band_gap_eV": 1.28, "onset_of_direct_absorption_at_10_per_μm_eV": 8.55, "direct_absorption_at_589_nm_per_μm": 0, "efficiency_of_an_ideal_solar_cell_0.5_μm_thick_by_direct_absorption_percent": 0.0}, "measured": ["Measured: refractive index 1.49 (monoclinic, at 589 nm, least principal value).", "Measured: refractive index 1.503 (monoclinic, at 589 nm, greatest principal value).", "Measured: refractive index 1.495 (monoclinic, at 589 nm, middle principal value).", "Measured: refractive index 1.5032 (at 589 nm, greatest principal value).", "Measured: size of the birefringence 0.013 (monoclinic Tutton's salt, single crystal, at 589 nm)."], "structure": {"cell": {"a": 6.232, "b": 12.236, "c": 9.062, "beta": 107.18}, "sites": [["N", "4e", 0.3522, 0.1617, 0.6435], ["H", "4e", -0.0095, 0.1901, 0.8575], ["H", "4e", 0.0595, 0.5971, 0.7684], ["H", "4e", 0.089, 0.1193, 0.2608], ["H", "4e", 0.1889, 0.1714, 0.576], ["H", "4e", 0.3162, 0.0857, 0.2291], ["H", "4e", 0.3271, 0.6478, 0.5245], ["H", "4e", 0.343, 0.5593, 0.405], ["H", "4e", 0.3767, 0.0808, 0.6774], ["H", "4e", 0.3875, 0.2115, 0.7385], ["H", "4e", 0.4536, 0.1818, 0.5756], ["Co", "2a", 0, 0, 0], ["S", "4e", 0.2671, 0.6278, 0.0843], ["O", "4e", 0.032, 0.1155, 0.8375], ["O", "4e", 0.0582, 0.6734, 0.1075], ["O", "4e", 0.1611, 0.109, 0.1795], ["O", "4e", 0.2161, 0.5591, 0.9456], ["O", "4e", 0.3051, 0.5696, 0.5015], ["O", "4e", 0.3884, 0.5618, 0.2217], ["O", "4e", 0.4164, 0.7202, 0.0703]], "relaxed_in": "r²SCAN+U+rVV10 (U = 2.3 eV on Co)", "starting_structure": "a measured one from the Crystallography Open Database"}, "ground_state": {"method": "r²SCAN+U+rVV10", "program": "dft", "energy_above_hull_meV_per_atom": 0, "magnetic_order": "ferromagnetic", "kind_of_order_is_decided_in_this_method": false}, "notes_on_the_results": {"notes": ["Every transition is moved up by 1.05 eV, which makes the least direct gap 5.09 eV, as in HSE06. That is also its band gap, to within 0.02 eV.", "The transition across r²SCAN+U+rVV10's least direct gap, at the zone-boundary point k = (0.5, 0, 0), is forbidden or nearly so: its Kane energy 2|p|²/m is under 0.01 eV. No transition at that point up to 3.0 eV higher has a mean Kane energy of 1 eV.", "Direct absorption that is under 1 per μm, but can still matter in a thick piece, begins at the least direct gap of 5.09 eV.", "Some polarisation reaches 1 per μm at 6.17 eV, and each has done so by 7.11 eV. But they don't all reach it at once until 7.46 eV.", "Up to 12 eV, the mean ε₂, smoothed by 0.1 eV, has a peak of 2.4 at 10.9 eV.", "The remaining notes are on the crystal's structure and ground state.", "The magnetic order is undecided, since the lowest states are too close to rank with confidence."]}, "run_times": {"this_property": ["HSE06 single point with band energies (78 atoms, 12 k-points, bands at 6 k-points, spin-polarised): 2.4 min on 32 vCPUs (Intel Xeon).", "r²SCAN+U+rVV10 single point with independent-particle optics (78 atoms, 72 k-points, 328 bands, k·p interpolation between the k-points, spin-polarised): 4.2 min on 16 vCPUs (Intel Xeon).", "r²SCAN+U+rVV10 single point with independent-particle optics (78 atoms, 72 k-points, 1 k-point for the optics, 122 empty bands, spin-polarised): 6.1 min on 16 vCPUs (Intel Xeon).", "Together these used 4.0 vCPU-hours."]}}